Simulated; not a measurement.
{"formula": "AgBiS2", "space_group": "I4_1/amd", "property": "effective masses", "method": {"name": "r²SCAN without spin–orbit coupling or phonons, as the bare bands' conductivity masses, averaged over each edge's carriers at 300 K", "program": "The DFT code and BoltzTraP2 26.3.1", "known_error": "In our tests on two lead chalcogenides, of whose gaps spin–orbit coupling takes much, masses without it were about four times the measured ones or more."}, "notes": ["A carrier's mass is the harmonic mean over directions.", "The distance to the next band is the least at one k-point, among the states within 0.1 eV of the edge.", "Coordinates of k are in the reciprocal axes of the conventional cell.", "The remaining notes are on the crystal's structure and ground state.", "r²SCAN puts Cu's and Ag's filled d levels too high, so such a compound's gap is typically 0.6 to 1.1 eV too narrow, and can close.", "With spin–orbit coupling a gap in r²SCAN is usually too narrow, so it needn't be nearer the real one than the gap without."], "caution": "Some of these results are doubtful; see the notes after them.", "values": {"electron_mass_mₑ": 0.16, "electron_masses_by_direction_mₑ": {"in the ab plane": 0.11, "along c": 1.2}, "electron_density_of_states_mass_mₑ": 1.3, "effective_density_of_conduction_states_at_300_K_per_cm3": 3.8e+19, "conduction_bottom_at": "near k = (0.54, 0.39, 0.02)", "distance_to_the_next_conduction_band_eV": 0.0, "hole_mass_mₑ": 0.45, "hole_masses_by_direction_mₑ": {"in the ab plane": 0.32, "along c": 3.6}, "hole_density_of_states_mass_mₑ": 2.8, "effective_density_of_valence_states_at_300_K_per_cm3": 1.2e+20, "valence_top_at": "near k = (0.54, 0.46, 0.24)", "distance_to_the_next_valence_band_eV": 0.0}, "structure": {"origin_choice": 2, "cell": {"a": 5.587, "c": 11.523}, "sites": [["Ag", "4a", 0, 0.75, 0.125], ["Bi", "4b", 0, 0.25, 0.375], ["S", "8e", 0, 0.25, 0.1296]], "relaxed_in": "r²SCAN", "starting_structure": "a calculated one from the Alexandria database"}, "ground_state": {"method": "r²SCAN", "program": "dft", "energy_above_hull_meV_per_atom": 41, "magnetic_order": "none"}, "notes_on_the_results": {"notes": ["Spin–orbit coupling, which is left out, takes much of HSE06's gap, so the real masses may be far from these, and even several times lighter.", "With spin–orbit coupling HSE06 leaves little or no gap, so the real crystal may be a semimetal without these band edges.", "The remaining notes are on the crystal's structure and ground state.", "The crystal lies 41 meV per atom above another structure of this formula, one from our own calculations in space group P3_121.", "Another structure of this formula, one from the Materials Project in space group R-3m, lies 32 meV per atom below the crystal.", "Spin–orbit coupling takes the ground state's density of states at the Fermi level from 0.00 to 0.03 per eV per atom."]}, "run_times": {"this_property": ["r²SCAN single point with band energies, 3 runs (8 atoms, 147 k-points): from 6 s (bands at 2 k-points) to 18 s (bands at 132 k-points) on 4 vCPUs (Intel Xeon), summing to 33 s.", "r²SCAN single point with band energies, 4 runs (8 atoms, 147 k-points): from 9 s (bands at 247 k-points) to 16 s (bands at 320 k-points) on 16 vCPUs, summing to 46 s.", "BoltzTraP2, band interpolation and Boltzmann transport (8 atoms, 8 bands, 624 irreducible k-points): 21 s on 4 vCPUs (AMD EPYC).", "Together these used 16 vCPU-minutes."]}}